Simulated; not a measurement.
{"formula": "NiRhSi", "space_group": "P4/nmm", "property": "optical response and colour of a metal", "method": {"name": "r²SCAN", "program": "dft", "known_error": "In our tests on 21 metals, its reflectance near 633 nm missed the measured one by 4 percentage points in the median, but by 19 to 28 in copper, TiN and AuAl₂, and in an earlier test by 38 in VN."}, "notes": ["The spectrum is that of independent particles, without local fields or spin–orbit coupling. The free electrons' damping isn't calculated, but taken as 0.1 eV. The transitions between bands are smeared by 0.1 eV, and their lifetimes, which would smooth peaks and dips, are left out.", "A reflectance is a flat surface's at normal incidence, and the colour is that of its mirror reflection in daylight. They and ε are means over polarisations. The film is free-standing and has that mean ε, and the sunlight is AM1.5G. The sphere is far smaller than the wavelength, and a value for a range is a mean over photon energy.", "The lowest plasmon is taken as the first energy at which ε₁ rises through zero with an ε₂ under 2, or under 5 if that zero is sharp. The strongest peak of energy loss can lie far higher. Over 8 eV ε₁ often grazes zero, so the plasmon can be many eV wide, and another zero could have counted. Its energy hasn't been tested against measurement."], "caution": "The crystal's structure or ground state is in some doubt; see the notes after the results.", "structure": {"origin_choice": 2, "cell": {"a": 3.46, "c": 6.046}, "sites": [["Ni", "2a", 0.75, 0.25, 0], ["Rh", "2c", 0.25, 0.25, 0.3571], ["Si", "2c", 0.25, 0.25, 0.7457]], "relaxed_in": "r²SCAN", "starting_structure": "a calculated one, made by putting other elements into a structure from the Materials Project or the Crystallography Open Database and relaxing it with the learned potential PET-OMat"}, "values": {"unscreened_plasma_energy_of_free_electrons_eV": 3.77, "least_unscreened_plasma_energy_over_polarisations_eV": 3.65, "polarisation_of_plasmon_and_onset": "none, as they are those of the mean ε", "lowest_plasmon_eV": 20.41, "interband_onset_eV": null, "reflectance_percent": {"450 nm": 46, "550 nm": 47, "633 nm": 46, "650 nm": 46}, "permittivity_at_633_nm": {"ε1": 6.2, "ε2": 17}, "interband_ε2": {"0.5 eV": 38, "0.75 eV": 36, "1 eV": 28, "1.25 eV": 20, "1.5 eV": 19, "2 eV": 17, "3 eV": 14, "5 eV": 8.1}, "colour_CIELAB": {"L*": 74, "a*": 0, "b*": 2, "C*": 2}, "sunlight_absorbed_by_an_opaque_piece_percent": 49, "daylight_through_a_10_nm_film_percent": 28, "width_of_hyperbolic_range_eV": 0.0, "absorption_of_a_small_sphere_in_water_um2_per_um3": {"400 to 700 nm": 14, "700 to 1350 nm": 6.4}, "mean_interband_ε2_from_800_to_2500_nm": 28}, "ground_state": {"method": "r²SCAN", "program": "dft", "energy_above_hull_meV_per_atom": 37, "magnetic_order": "none"}, "notes_on_the_results": {"notes": ["The free electrons' plasma energy is 3.77 eV (3.8 across c and 3.6 along c). The mean ε₁ first rises through zero at 1.22 eV, but with an ε₂ of 21 that is too damped to count as a plasmon. The lowest zero that is sharp, or has little loss, is the plasmon at 20.41 eV.", "The mean ε₂ of the transitions between bands is already over 1 at 0.3 eV, the lowest energy that is looked at, so no onset is given. A clear window, in which it stays under 1 just above the plasmon, is looked for only where the plasmon lies under 5 eV.", "At 633 nm, depending on the polarisation, it reflects 43% across c and 52% along c, a contrast of 8 points by the unrounded values.", "The absorption of a small sphere of it in water has no strong, clear peak between 0.5 and 5 eV, but rises to 48 μm² per μm³ by 5 eV. The sphere's plasmon needs ε₁ near −3.5 and a small ε₂.", "From 3.62 eV to 4.78 eV, ε₁ is negative for one polarisation and positive for another, and that is the widest of several such stretches. But to count as hyperbolic it has to be larger in size than ε₂ in both, and no such range is 0.05 eV wide. Within that stretch it comes nearest at 4.52 eV, where ε is −1.2 + 8.9i across c and 4.0 + 10i along c.", "The remaining notes are on the crystal's structure and ground state.", "The crystal lies 37 meV per atom above another structure of this formula, one built by analogy with a form of ScNiSi, in space group Pnma."]}, "run_times": {"this_property": ["r²SCAN single point with independent-particle optics (6 atoms, 810 k-points, 44 empty bands): 6.4 min on 4 vCPUs (AMD EPYC)."]}}